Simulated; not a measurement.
{"formula": "Mg3CdSe4", "space_group": "P-43m", "property": "phonon spectrum", "method": {"name": "harmonic phonons by finite displacements in r²SCAN+rVV10", "program": "The DFT code for the forces and phonopy 4.13 for the interpolation, with our own scripts for the force constants and sums", "known_error": "In our tests of r²SCAN on insulators without moments, the highest optical frequency at Γ, without any longitudinal shift, was typically 1.3% from the measured one (91 crystals) and the entropy at 298 K 1.2% (62), with nine in ten within about 6 and 4%, but one soft polar mode was 30% too low."}, "notes": ["The force constants are from frozen waves at 5 distinct wavevectors, on a superlattice that is at least 16 Å across.", "The LO–TO splitting is from Born charges and ε∞ found by perturbation theory with r²SCAN.", "The optical frequencies at Γ are without the shift of the longitudinal modes.", "The sums over the modes are given whether or not the crystal survives to each temperature, and leave out anharmonicity and thermal expansion.", "An instability between the calculated wavevectors could be missed, as could a weak one to a uniform strain.", "The Debye temperature is that of a Debye spectrum with the same mean frequency, and can lie far from the usual one, which rests on the sound waves.", "The dispersion's lines are in the reciprocal axes of the conventional cell, and run from Γ up to the wave that doubles the primitive cell. A point with * is interpolated, which is least sure for the lowest branches, and can make a real mode imaginary. At ζ = 0 the longitudinal modes have their shift for that direction.", "The remaining notes are on the crystal's structure and ground state.", "The gap in r²SCAN+rVV10 is typically 20 to 30% too narrow, by our tests."], "structure": {"cell": {"a": 5.97}, "sites": [["Mg", "3c", 0, 0.5, 0.5], ["Cd", "1a", 0, 0, 0], ["Se", "4e", 0.2556, 0.2556, 0.2556]], "relaxed_in": "r²SCAN+rVV10", "starting_structure": "a calculated one, made by putting other elements into a structure from the Materials Project or the Crystallography Open Database and relaxing it with the learned potential PET-OMat"}, "values": {"has_imaginary_modes": false, "highest_frequency_cm-1": 333, "optical_frequencies_at_gamma_cm-1": [58, 58, 58, 82, 82, 82, 172, 172, 175, 175, 175, 176, 266, 266, 266, 279, 279, 279, 305, 305, 305], "highest_longitudinal_frequency_at_gamma_cm-1": 333, "frequencies_at_zone_boundary_cm-1": {"R": [40, 40, 40, 52, 52, 55, 55, 55, 157, 157, 157, 172, 181, 181, 181, 272, 272, 272, 282, 282, 292, 292, 292, 316], "M": [47, 47, 59, 60, 66, 94, 94, 99, 137, 138, 138, 149, 176, 176, 193, 270, 274, 274, 279, 281, 290, 290, 296, 307], "X": [47, 47, 62, 62, 66, 97, 97, 99, 109, 119, 163, 165, 171, 171, 196, 269, 272, 272, 274, 274, 286, 286, 309, 329]}, "dispersion_cm-1": {"(ζ, 0, 0)": {"ζ = 0": [0, 0, 0, 58, 58, 59, 82, 82, 82, 172, 172, 175, 175, 176, 183, 266, 266, 266, 279, 279, 302, 305, 305, 333], "ζ = 1/8*": [14, 14, 29, 60, 60, 61, 83, 83, 84, 167, 171, 173, 174, 174, 187, 267, 267, 267, 279, 279, 303, 303, 303, 332], "ζ = 1/4*": [28, 28, 52, 63, 63, 70, 88, 88, 90, 154, 168, 169, 173, 173, 192, 268, 268, 268, 278, 278, 297, 297, 305, 331], "ζ = 3/8*": [41, 41, 63, 64, 64, 90, 94, 94, 96, 136, 164, 166, 172, 172, 195, 268, 270, 270, 276, 276, 290, 290, 308, 330], "ζ = 1/2": [47, 47, 62, 62, 66, 97, 97, 99, 109, 119, 163, 165, 171, 171, 196, 269, 272, 272, 274, 274, 286, 286, 309, 329]}, "(ζ, ζ, 0)": {"ζ = 0": [0, 0, 0, 58, 58, 59, 82, 82, 82, 172, 172, 175, 175, 176, 183, 266, 266, 266, 279, 279, 302, 305, 305, 333], "ζ = 1/8*": [13, 26, 41, 60, 62, 65, 82, 85, 89, 165, 166, 171, 174, 176, 188, 267, 267, 267, 279, 279, 301, 301, 304, 330], "ζ = 1/4*": [27, 48, 60, 61, 72, 82, 87, 89, 103, 150, 153, 165, 174, 176, 192, 268, 268, 271, 279, 279, 293, 299, 299, 322], "ζ = 3/8*": [40, 54, 61, 62, 71, 84, 92, 103, 118, 140, 144, 157, 176, 176, 193, 269, 271, 275, 279, 280, 291, 292, 298, 311], "ζ = 1/2": [47, 47, 59, 60, 66, 94, 94, 99, 137, 138, 138, 149, 176, 176, 193, 270, 274, 274, 279, 281, 290, 290, 296, 307]}, "(ζ, ζ, ζ)": {"ζ = 0": [0, 0, 0, 58, 58, 59, 82, 82, 82, 172, 172, 175, 175, 176, 183, 266, 266, 266, 279, 279, 302, 305, 305, 333], "ζ = 1/8*": [19, 19, 53, 60, 60, 72, 80, 90, 90, 164, 164, 166, 176, 176, 189, 267, 267, 267, 279, 279, 300, 302, 302, 328], "ζ = 1/4": [36, 36, 59, 59, 67, 73, 96, 96, 113, 151, 151, 158, 177, 177, 192, 268, 271, 271, 278, 278, 294, 294, 297, 319], "ζ = 3/8*": [42, 42, 55, 55, 55, 62, 73, 73, 145, 154, 154, 163, 179, 179, 187, 271, 273, 273, 281, 281, 290, 290, 295, 314], "ζ = 1/2": [40, 40, 40, 52, 52, 55, 55, 55, 157, 157, 157, 172, 181, 181, 181, 272, 272, 272, 282, 282, 292, 292, 292, 316]}}, "density_of_states": {"bin_width_cm-1": 20, "percent_of_modes": [0, 2, 10, 12, 8, 3, 3, 8, 12, 4, 0, 0, 0, 19, 12, 5, 2]}, "mean_frequency_cm-1": 176, "mean_frequency_by_element_cm-1": {"Mg": 250, "Cd": 101, "Se": 139}, "debye_temperature_of_the_mean_frequency_K": 337, "widest_gap_cm-1": 70, "branch_groups": [{"branches": 15, "range_cm-1": [0, 196], "kinetic_energy_percent": {"Se": 69, "Cd": 20, "Mg": 11}}, {"branches": 9, "range_cm-1": [266, 333], "kinetic_energy_percent": {"Mg": 82, "Se": 18}}], "zero_point_energy_meV_per_atom": 32.7, "vibrational_free_energy_meV_per_atom": {"50 K": 32, "100 K": 27, "200 K": 6, "298 K": -25, "600 K": -163, "1000 K": -405}, "vibrational_entropy_J_per_K_mol_atoms": {"50 K": 5.2, "100 K": 13.1, "200 K": 25.9, "298 K": 34.8, "600 K": 51.6, "1000 K": 64.2}, "isochoric_heat_capacity_J_per_K_mol_atoms": {"50 K": 8.0, "100 K": 15.1, "200 K": 21.3, "298 K": 23.2, "600 K": 24.5, "1000 K": 24.8}, "isochoric_specific_heat_at_298_K_J_per_g_K": 0.37, "mean_on_site_force_constant_N_per_m": {"Mg": 99, "Cd": 92, "Se": 115}, "rms_displacement_along_one_axis_at_298_K_Å": {"Mg": 0.129, "Cd": 0.138, "Se": 0.121}, "rms_displacement_along_one_axis_at_0_K_Å": {"Mg": 0.061, "Cd": 0.047, "Se": 0.047}}, "ground_state": {"method": "r²SCAN+rVV10", "program": "dft", "energy_above_hull_meV_per_atom": 19, "magnetic_order": "none"}, "notes_on_the_results": {"notes": ["The zone's boundary is listed only where a wave doubles the cell. The softest mode there has 54% of its kinetic energy on Cd and 42% on Se. Cd moves furthest."]}, "run_times": {"this_property": ["r²SCAN+rVV10 single point (8 atoms, 128 k-points): 15 s on 4 vCPUs (AMD EPYC).", "r²SCAN+rVV10 single point, 20 runs: from 11 s (8 atoms, 128 k-points) to 94 s (32 atoms, 32 k-points) on 16 vCPUs, summing to 9.6 min.", "r²SCAN DFPT permittivity and Born charges with their ground state (8 atoms, 5×5×5 k-mesh, further k-points of its own for the field's response): 26 s on 4 vCPUs (Intel Xeon 6975P-C).", "phonopy, phonon spectrum and thermal properties from given force constants (8 atoms): 2 s on 4 vCPUs (Intel Xeon).", "phonopy, phonon density of states from given force constants (8 atoms): 2 s on 4 vCPUs (Intel Xeon).", "phonopy, phonon dispersion from given force constants (8 atoms): 2 s on 4 vCPUs (Intel Xeon).", "Together these used 2.6 vCPU-hours."]}}